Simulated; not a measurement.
{"formula": "Zr3Bi", "space_group": "I-4", "property": "orbital make-up of the electronic states", "method": {"name": "r²SCAN, with Löwdin's projections of the states", "program": "our DFT code", "known_error": "In our tests on 61 crystals, our DFT code and VASP agreed within 0.05 eV on a centre and 1 point on a share nine times in ten, but another choice of orbitals often changes a share by 10 to 60% of itself, and typically moves a centre by 0.1 eV, or by 0.3 for an early metal's d and 0.7 for a metal's p."}, "notes": ["Our DFT code projects the states on free atoms' orbitals, made orthogonal by Löwdin's method, and our own script averages over energy, so counts and shares are approximate.", "A shell's centre is the mean energy of the middle 80% of its filled states, over all its element's atoms, and its marks are the means around their 10% and 90% points. Its count includes its share of the bonds, so a formally empty shell has one too.", "Energies are from the Fermi level, and states are counted down to −17 eV. A shell may have gaps between its marks, so its centre is a mean and needn't be a level. Weight in a distant band can pull a mark far out, and the centre too.", "Densities of states are of both spins, and are converged to about 5%, except beside narrow peaks and in dips. Those at the Fermi level are averaged over about 0.1 eV, so beside a steep edge they take in its tail.", "The rest of the states lies in shells that aren't named, such as most elements' outer s, or in no orbital, as between the atoms. Most metals' empty p shells aren't projected on, so their neighbours' counts and shares take in part of that weight.", "These states are calculated without spin–orbit coupling, which would split Bi 6p."], "structure": {"cell": {"a": 11.516, "c": 5.828}, "sites": [["Zr", "8g", 0.0243, 0.1452, 0.2224], ["Zr", "8g", 0.0801, 0.6049, 0.0487], ["Zr", "8g", 0.1849, 0.7142, 0.4823], ["Bi", "8g", 0.034, 0.2111, 0.7209]], "relaxed_in": "r²SCAN", "starting_structure": "a calculated one from the Materials Project"}, "values": {"filled_shells": {"Zr 4d": {"electrons_per_atom": 3.1, "centre_eV": -1.37, "lower_mark_eV": -3.9, "upper_mark_eV": -0.3}, "Bi 6s": {"electrons_per_atom": 1.5, "centre_eV": -11.81, "lower_mark_eV": -12.1, "upper_mark_eV": -10.3}, "Bi 6p": {"electrons_per_atom": 3.6, "centre_eV": -3.6, "lower_mark_eV": -4.8, "upper_mark_eV": -1.9}}, "states_at_the_fermi_level_per_eV_per_atom": 0.59, "mean_states_per_eV_per_atom_in_ranges_from_the_fermi_level": {"−1.5 to 0 eV": 1.22, "−0.3 to 0 eV": 0.75, "0 to 0.3 eV": 0.63, "0 to 1.5 eV": 0.79}, "shares_at_the_fermi_level_percent": {"Zr 4d": 87, "Bi 6p": 3, "the rest": 9}, "states_at_the_fermi_level_per_eV_per_atom_of_its_element": {"Zr 4d": 0.68, "Bi 6s": 0.008, "Bi 6p": 0.08}}, "ground_state": {"method": "r²SCAN", "program": "our DFT code", "energy_above_hull_meV_per_atom": 0, "magnetic_order": "none"}, "notes_on_the_results": {"notes": ["Within 1.5 eV of the Fermi level the density of states, per eV and atom and averaged over about 0.1 eV, is highest (1.68) at −0.85 eV. It stays above half of that from −1.68 to −0.18 eV, which reaches beyond those 1.5 eV. Within 1.5 eV of the Fermi level it is lowest (0.59) at the Fermi level."]}, "run_times": {"this_property": ["Our DFT code, r²SCAN single point with density of states (16 atoms, 7×7×7 k-mesh, 13×13×13 k-mesh for the density of states): 3.1 min on 16 vCPUs (AMD EPYC)."]}}